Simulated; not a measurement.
{"fragment": "Ni(Me-amd)2", "formula": "NiC8H18N4", "covered_by": "CH3*, 12 in the cell, or 7.3 a nm²", "abbreviations": {"Me-amd": "N,N'-dimethylacetamidinate, C4H9N2"}, "face": "NiAl(110)", "about": "Part of a network of reactions for the thermal atomic layer deposition of NiAl on itself. The slab was cut from the crystal at rev-vdW-DF2's lattice (a = 2.881 Å), and is 6.2 Å thick, with its lowest 50% of atoms held and Al and Ni outermost. In rev-vdW-DF2 it had the lowest surface energy of 8 endings of 5 low-index faces that aren't polar, each in its smallest cell, at chemical potentials midway between those of the film's equilibria with its two neighbouring solids. In rev-vdW-DF2's tests of this slab with Cl, CO and an adatom, a finer k-mesh than the energies' moved an energy of adsorption by up to 0.02 eV (1.2%), a wider cell (where the site was the same) by 0.01 eV (1.1%), and more held layers by 0.04 eV (2.9%), where the percentages are of those energies' mean size.", "method": "Plane-wave PAW DFT in our DFT code. rev-vdW-DF2 made the structures and vibrations, from starts that learned potentials proposed, and r²SCAN+rVV10, optB88-vdW and RPBE are single points on those structures. optB88-vdW is close kin to rev-vdW-DF2, so their agreement shows little. RPBE has no dispersion, so it binds large fragments too weakly, to the slab and to each other. A star marks what is adsorbed. Energies are electronic, with no zero-point energy unless they say so. PET-MAD ran with D3 dispersion. The slab is Al56Ni56, with its lowest 56 atoms held, in a cell of 1.64 nm² by 25 Å, with a dipole correction. Its k-mesh is 2×2 shifted for structures and 3×3 for energies, which are extrapolated from a Gaussian smearing of 0.2 eV. Each energy had a search for lower electronic states. rev-vdW-DF2's also tested for a magnet, and the other methods have spin only where it found one. In a bond or a structure the slab's atoms are marked (s) and the layer's (l), and z is from the slab's highest atom under the layer alone. Atoms count as bonded within 1.22 times the sum of their covalent radii plus 0.1 Å, and hollows of different stacking aren't told apart. Wavenumbers are with the slab held still, so by the reduced mass the stretch of a bond to one of its atoms is too low, by up to about half where that atom is much the lighter. The layer is held still too, so the stretch of a heavy atom's bond to one of its light atoms can be several times too low. The layer's copies are spectators, and whatever the equation names is added to them. Every structure has that same count, which stay whole on the slab but are arranged anew, and its energy is taken against the layer alone, as its own search arranged it, which needn't be the lowest way. What is added can squeeze the spectators into the rest of a small cell, which can cost more than on a wide face at this coverage. Only a metal atom that is added, bare or in a complex, may bond to spectators, and not if one of its ligands is their like. Any other bond to one counts as another species, and so as another step. Whether such a layer would form, or last at a process's temperature, isn't tested here.", "the_layer_alone_in_rev-vdW-DF2": {"copies_by_their_bonds": {"C to 1 Al": 7, "C to 1 Al and 2 Ni": 5}}, "known_errors": ["Against 9 binding energies of H, O and small molecules on Ru, Rh and Ir, derived from measurements, the mean absolute error was 0.33 eV (29% of the mean size) in rev-vdW-DF2, 0.49 (43%) in r²SCAN+rVV10, 0.33 (29%) in optB88-vdW and 0.29 (25%) in RPBE. In rev-vdW-DF2, all of them were too strong. RPBE's error is mostly that of NH₃ and two alkanes, which it binds too weakly or not at all. In rev-vdW-DF2, 7 differences between them of over 0.2 eV (0.61 on average) were 25% off, and 100% had the right sign. So rev-vdW-DF2 missed our pass mark (0.2 eV and 25%, with differences under 50% off and 85% right in sign). Trends between faces are barely tested. No measured case had a halogen, a precursor or a large ligand, or was on Mo or a compound.", "In all 26 whole reactions that were checked against tabulated enthalpies (of metal halides, carbonyls and RuO₄), all four methods put the way from the gaseous precursor to the film too far uphill, by a mean 1.6 to 1.9 eV a molecule (47% to 57% of the mean size). Their spread doesn't show this error, and how it's shared among the steps is unknown.", "That check is of clean faces. Among spectators only two values were checked, water's binding among O on Ru and CO's barrier to burning among O on Rh (with 0.44 of a layer, against the measured 0.5), and the mean absolute error was 0.18 eV (20% of the mean size) in rev-vdW-DF2, 0.33 (37%) in r²SCAN+rVV10, 0.18 (21%) in optB88-vdW and 0.27 (30%) in RPBE. These are too few for a pass.", "A lower arrangement may exist. A fragment that is no step's reactant has seldom had such a start.", "Of 161 random states and tops on covered faces, a search twice as long from another seed found one lower by over 0.1 eV for 29 (18%), by 1.12 eV at most, and only a higher one for 25. It found one for 1 of the 2 that had none.", "In 14 random cases with no spin in the narrower cells, VASP's r²SCAN+rVV10 gave the saddles' heights over their two ends within 0.008 eV of this program's on average (1.0% of their mean size), and 0.04 eV at worst."], "search": "The learned potential PET-MAD relaxed 56 starts, and then 48 changes to the lowest. The starts brought the free molecule down onto the layer or into a hole in it, or took its poses from the clean face, so a lower form may lie behind a barrier. One more had DFT's state on the clean face, held while the spectators settled. Another learned potential relaxed the lowest again. DFT relaxed 7 of the proposed structures.", "reaction": "Ni(Me-amd)2(g) → Ni(Me-amd)2*", "its_energy_eV": {"covered": {"rev-vdW-DF2": -1.15, "r²SCAN+rVV10": -1.33, "optB88-vdW": -1.29, "RPBE": 2.57, "range": "3.90 eV, 246% of their mean size (0.18 eV without RPBE)", "signs": "differ, but only by RPBE's"}, "clean": {"rev-vdW-DF2": -3.33, "r²SCAN+rVV10": -3.45, "optB88-vdW": -3.51, "RPBE": -0.98}}, "rise_from_the_clean_face_eV": {"rev-vdW-DF2": 2.18, "r²SCAN+rVV10": 2.12, "optB88-vdW": 2.21, "RPBE": 3.54, "range": "1.42 eV, 57% of their mean size (0.09 eV without RPBE)", "signs": "agree"}, "in_rev-vdW-DF2": {"bonded": "Ni to 2 Al and 2 Ni; N to 1 Al (×3)", "bonded_on_the_clean_face": "Ni to 2 Al and 2 Ni; N to 1 Al (×4)", "bonds_to_the_slab_Å": {"Ni1–Al(s)": [2.34, 2.7], "Ni1–Ni(s)": [2.34, 2.52], "N6–Al(s)": [2.06], "N12–Al(s)": [2.02], "N27–Al(s)": [2.01]}, "own_bonds_Å": {"C2–N6": 1.47, "N6–C7": 1.35, "C7–C8": 1.51, "C7–N12": 1.33, "N12–C13": 1.46, "Ni1–N21": 1.9, "C17–N21": 1.47, "N21–C22": 1.32, "C22–C23": 1.52, "C22–N27": 1.36, "N27–C28": 1.47}, "bader_charge_e": -1.76, "bader_charges_e": {"Ni1": -0.18, "C2": 0.33, "N6": -1.3, "C7": 1.0, "C8": 0.01, "N12": -1.31, "C13": 0.33, "C17": 0.33, "N21": -1.12, "C22": 1.0, "C23": 0.01, "N27": -1.31, "C28": 0.33}, "work_function_eV": {"the_layer_alone": 4.2, "with_it": 3.17}, "to_the_nearest_spectators_Å": ["H5–H(l) 1.75", "H29–H(l) 1.81", "H29–H(l) 1.90"], "structure_Å": "Ni1 0.00 0.00 1.39; C2 -0.70 2.83 2.98; H3 -1.40 3.47 3.55; H4 -0.01 2.35 3.70; H5 -0.10 3.50 2.37; N6 -1.40 1.88 2.11; C7 -2.29 1.08 2.75; C8 -2.28 0.96 4.25; H9 -2.26 -0.09 4.55; H10 -3.21 1.40 4.67; H11 -1.44 1.47 4.72; N12 -3.19 0.37 2.06; C13 -4.04 -0.50 2.86; H14 -4.76 -0.98 2.19; H15 -3.46 -1.30 3.36; H16 -4.61 0.05 3.62; C17 1.06 -0.17 4.07; H18 2.02 -0.67 4.30; H19 0.50 -0.05 5.02; H20 1.32 0.83 3.70; N21 0.28 -0.87 3.06; C22 -0.18 -2.08 3.36; C23 0.21 -2.70 4.69; H24 1.22 -2.39 4.98; H25 -0.48 -2.40 5.50; H26 0.20 -3.80 4.64; N27 -0.98 -2.78 2.52; C28 -1.70 -3.87 3.18; H29 -2.53 -4.18 2.54; H30 -1.08 -4.76 3.37; H31 -2.15 -3.54 4.13; Al(s) -1.21 2.02 0.07; Al(s) 1.10 -1.13 -0.34; Ni(s) 1.15 1.33 -0.41; Ni(s) -1.26 -0.45 -0.53; Al(s) -3.42 0.37 0.06; Al(s) -1.08 -2.67 0.51; H(l) -0.80 4.71 1.33; H(l) -4.18 -4.36 1.83; H(l) -1.75 -5.45 1.38"}, "doubts": ["Some of these results are doubtful; see the notes after them."], "notes_on_the_results": {"doubts": ["Ni(Me-amd)2*, with the layer, moves an atom of the slab by about 0.82 Å, so it doesn't simply lie on the face as that was cut.", "Ni(Me-amd)2* is 0.17 eV higher in rev-vdW-DF2 in the lowest pose found with no bond past the usual limit."]}, "run_times": ["a search for a fragment's layers with the learned potential PET-MAD (208 atoms): 7,229 s on 16 vCPUs (AMD EPYC).", "anneals by molecular dynamics, and relaxations with a learned potential, and not DFT (160 atoms): 161 s on one shared H100.", "relaxations with a learned potential, and not DFT, 2 runs (160 to 191 atoms): 2 to 7 s each on one shared H100.", "rev-vdW-DF2 relaxation of a slab in our DFT code, 12 runs (160 to 191 atoms): 158 to 666 s each on 16 vCPUs (AMD EPYC, Intel Xeon).", "rev-vdW-DF2 single point on a slab in our DFT code, with a search for lower electronic states, 4 runs (160 to 191 atoms): 136 to 945 s each on 16 vCPUs (AMD EPYC, Intel Xeon).", "a search for a fragment's poses with the learned potential PET-MAD (143 atoms): 3,121 s on 16 vCPUs (AMD EPYC).", "a search for a fragment's poses among spectators with the learned potential PET-MAD (191 atoms): 2,553 s on 16 vCPUs (Intel Xeon).", "a search for spectators' places around a held fragment with the learned potential PET-MAD (191 atoms): 581 s on 16 vCPUs (Intel Xeon).", "r²SCAN+rVV10 single point on a slab in our DFT code, with a search for lower electronic states, 2 runs (160 to 191 atoms): 249 to 453 s each on 16 vCPUs (AMD EPYC).", "optB88-vdW single point on a slab in our DFT code, with a search for lower electronic states, 2 runs (160 to 191 atoms): 105 to 227 s each on 16 vCPUs (AMD EPYC, Intel Xeon).", "RPBE single point on a slab in our DFT code, with a search for lower electronic states, 2 runs (160 to 191 atoms): 80 to 248 s each on 16 vCPUs (Intel Xeon).", "rev-vdW-DF2 force constants of an adsorbate by finite differences in our DFT code, 6 runs (191 atoms): 937 to 2,151 s each on 16 vCPUs (AMD EPYC, Intel Xeon).", "rev-vdW-DF2 relaxation with a molecule's height held in our DFT code, with the learned potential PET-MAD choosing the steps (191 atoms): 1,314 s on 16 vCPUs (Intel Xeon).", "rev-vdW-DF2 single point on a slab in our DFT code, with a search for lower electronic states (191 atoms): 282 s on 32 vCPUs (AMD EPYC).", "r²SCAN+rVV10 single point on a slab in our DFT code, with a search for lower electronic states (191 atoms): 319 s on 32 vCPUs (AMD EPYC).", "optB88-vdW single point on a slab in our DFT code, with a search for lower electronic states (191 atoms): 190 s on 32 vCPUs (AMD EPYC).", "RPBE single point on a slab in our DFT code, with a search for lower electronic states (191 atoms): 201 s on 32 vCPUs (Intel Xeon)."]}